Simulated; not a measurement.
{"formula": "SnSeS", "space_group": "P3m1", "property": "point defect", "of": {"defect": "Se on Sn's site"}, "method": {"name": "DD-RSH-CAM supercell at one k-point, with the atoms held where r²SCAN+rVV10 left them after a search in PBEsol, and corrected for its size", "program": "VASP 6.6.1, with our DFT code for the band gap and the permittivities, and pydefect 0.10.1 for the correction"}, "notes": ["Charges from +2 to 0 were calculated, in a supercell of 54 atoms whose images lie 11.2 Å apart. There, at one mean-value k-point, away from Γ, VASP relaxed ten defect structures with PBEsol, and then, with r²SCAN+rVV10, the best at each charge that the defect held. A relaxation stops, often at its first step in the second functional, once it is predicted to gain under 4 meV more in the first or 8 meV in the second, and that gain is counted. One that runs out of steps may have up to 50 meV left. The size correction (after Kumagai and Oba) uses a static permittivity of 6.7 to 19.0 by axis.", "Only the nearest neighbours are listed, so longer bonds may be left out.", "The remaining notes are on the crystal's structure and ground state.", "The gap in r²SCAN+rVV10 is typically 20 to 30% too narrow, by our tests.", "With spin–orbit coupling a gap in r²SCAN+rVV10 is usually too narrow, so it needn't be nearer the real one than the gap without."], "caution": "Some of these results are doubtful; see the notes after them.", "structure": {"cell": {"a": 3.744, "c": 6.097}, "sites": [["Sn", "1a", 0, 0, 0], ["Se", "1b", "1/3", "2/3", 0.2611], ["S", "1c", "2/3", "1/3", 0.7624]], "relaxed_in": "r²SCAN+rVV10", "starting_structure": "a calculated one from the Materials Project"}, "values": {"host_band_gap_eV": 1.87, "stable_charges": [0], "further_charges_may_be_stable": true, "transition_levels": []}, "ground_state": {"method": "r²SCAN+rVV10", "program": "our DFT code", "energy_above_hull_meV_per_atom": 14, "magnetic_order": "none"}, "notes_on_the_results": {"notes": ["VASP then ran DD-RSH-CAM on one of the defect's structures and on the perfect cell, with the atoms held. Those are the states that were stable in r²SCAN or might become so, and the hybrid hasn't tested any other charge. The valence-band top is the perfect cell's highest level, moved by r²SCAN's step from its k-point to the true top, and the gap of 1.9 eV is DD-RSH-CAM's by our DFT code. These values leave out spin–orbit coupling, which narrows the ground state's gap by 0.12 eV. DD-RSH-CAM's share of exact exchange falls from 100% at short range to 13% at long range, which is the inverse of the crystal's electronic permittivity, and is half way between at 0.4 Å.", "The defect is neutral at every Fermi level, with no level found in the gap. No positive state was found to be stable in the gap. No negative state was found to be stable in the gap.", "Counting from the valence-band top, the study from r²SCAN+rVV10's energies, in HSE06's gap of 1.6 eV, has no level in the gap.", "At a charge of 0, it has 3 Se at 2.58 Å and 3 S at 2.68 Å, where Sn had 3 S at 2.60 Å and 3 Se at 2.68 Å.", "No run was made at a negative charge, since the search stops where PBEsol shows no level of the defect's own for more electrons, so such a state isn't ruled out.", "The remaining notes are on the crystal's structure and ground state.", "Another structure of this formula, one from OQMD in space group Pmn2_1, lies 9 meV per atom below the crystal."], "on_the_method": {"known_error": "This sort of defect wasn't checked systematically, but donors' levels deeper than 0.1 eV were 0.4 eV from measured ones on average, and anion vacancies' 0.2 eV."}}, "run_times": {"this_property": ["Our DFT code, r²SCAN DFPT permittivity and Born charges with their ground state (3 atoms, 243 k-points, further k-points of its own for the field's response): 26 s on 4 vCPUs (Intel Xeon).", "Our DFT code, RPA@r²SCAN dielectric matrix at one q-point with its ground state (3 atoms, 9 k-points, 664 empty bands, 150 eV screening cutoff): 12 s on 4 vCPUs (Intel Xeon).", "Our DFT code, DD-RSH-CAM single point (3 atoms, 243 k-points): 24 s on 16 vCPUs (Intel Xeon).", "Our DFT code, DD-RSH-CAM's screened stand-in single point with band energies (3 atoms, 243 k-points, bands at 5 k-points): 38 s on 16 vCPUs (Intel Xeon).", "Our DFT code, r²SCAN single point, 2 runs (3 atoms): 6 s (144 k-points) and 11 s (600 k-points) on 4 vCPUs (AMD EPYC).", "Our DFT code, r²SCAN single point with band energies, 3 runs (3 atoms, 144 k-points): from 6 s (bands at 35 k-points) to 8 s (bands at 127 k-points) on 4 vCPUs (AMD EPYC), summing to 20 s.", "Our DFT code, HSE06 single point with band energies (3 atoms, 243 k-points, bands at 5 k-points): 41 s on 16 vCPUs (Intel Xeon).", "Our DFT code, r²SCAN single point with band energies (3 atoms, 288 k-points, bands at 4 k-points): 4 s on 4 vCPUs (Intel Xeon).", "Our DFT code, r²SCAN DFPT Γ-point phonons, permittivity and Born charges with their ground state (3 atoms, 243 k-points, further k-points of its own for the field's response): 44 s on 4 vCPUs (Intel Xeon).", "pydefect, finite-size charge corrections, 5 runs: 2 to 3 s each on 4 vCPUs (AMD EPYC), summing to 13 s.", "Its runs, timed or not, include those on the perfect crystal, and the semilocal search for the defect's structures."]}}